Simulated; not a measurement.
{"formula": "Zr6Co7Al16", "space_group": "Fm-3m", "property": "core-level shift in X-ray photoemission", "of": {"line": "Al 2p", "reference": "aluminium, in space group 225"}, "method": {"name": "r²SCAN without spin–orbit coupling, with a core electron lifted to the Fermi level on one atom in a supercell of 29 atoms, and the valence electrons relaxed (ΔSCF). Our own script subtracts the reference crystal's result", "program": "VASP 6.6.1", "known_error": "Our only tests on magnets were ten lines of Fe, Co, Ni, NiO, Co₃Sn₂S₂, CuBi₂O₄ and VN (to which r²SCAN gives moments), of which divalent Cu's lay 1.5 eV below the measured one, and the others from 0.7 below to 0.4 above, while in ionic oxides without moments most lines were about 1 eV too high."}, "notes": ["The sites of Al are numbered as the structure lists them, and a value without a site is the mean over its atoms.", "A positive shift is a higher binding energy than the reference's. The initial-state part is from the level's depth in the ground state, and the screening part is positive where the hole is screened less well than in the reference. Satellites, vibrations and surfaces are left out.", "The level's depth is from the crystal's own cell, and the screening part from two runs of the supercell with the same settings, with the hole and without. There the hole's atom is a species of its own, and the others may have softer PAW files.", "The reference was calculated at its measured structure.", "The remaining notes are on the crystal's structure and ground state.", "r²SCAN puts the magnetic metals Cr, Fe and Co too low in energy beside many of their compounds, so one that has been made can seem unstable, most of all where that element is among its competing phases.", "r²SCAN can give a metal moments that are too large, or that the real one lacks, and can choose the wrong order."], "structure": {"cell": {"a": 12.005}, "sites": [["Zr", "24e", 0.3009, 0, 0], ["Co", "4a", 0, 0, 0], ["Co", "24d", 0, 0.25, 0.25], ["Al", "32f", 0.1184, 0.1184, 0.1184], ["Al", "32f", 0.3332, 0.3332, 0.3332]], "relaxed_in": "r²SCAN", "starting_structure": "a calculated one from the Materials Project"}, "values": {"binding_energy_from_the_fermi_level_eV": 71.9, "binding_energy_shift_eV": -0.8, "initial_state_part_eV": -1.1, "screening_part_eV": 0.31, "binding_energy_from_the_fermi_level_by_site_eV": {"Al1": 72.27, "Al2": 71.54}, "binding_energy_shift_by_site_eV": {"Al1": -0.43, "Al2": -1.16}, "initial_state_part_by_site_eV": {"Al1": -0.77, "Al2": -1.44}, "screening_part_by_site_eV": {"Al1": 0.34, "Al2": 0.27}, "counted_from": "the Fermi level", "reference_counted_from": "the Fermi level"}, "ground_state": {"method": "r²SCAN", "program": "our DFT code", "energy_above_hull_meV_per_atom": 4, "magnetic_order": "ferrimagnetic"}, "notes_on_the_results": {"notes": ["The spins were started in the crystal's ferrimagnetic order. The reference, aluminium, is calculated with no moments allowed, so any shift includes what the moments themselves do."]}, "run_times": {"this_property": ["VASP, r²SCAN ground state with its core levels, 2 runs: 12 s (1 atom, 23×23×23 k-mesh) and 17 min (29 atoms, 6×6×6 k-mesh, spin-polarised) on 16 vCPUs (AMD EPYC).", "VASP, r²SCAN ΔSCF core-level binding energy from a ground state and a core-hole run, 3 runs (4×4×4 k-mesh): from 77 s (27 atoms) to 9.6 min (29 atoms, spin-polarised) on 16 vCPUs (AMD EPYC), summing to 20 min.", "Together these used 9.8 vCPU-hours.", "Its runs, timed or not, include those on its reference."]}}